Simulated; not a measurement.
{"formula": "ZnGaAsS", "space_group": "R3m", "property": "piezoelectric response", "method": {"name": "r²SCAN, from the Berry phases and stresses of strained cells, the Born charges and the vibrations at Γ, at 0 K", "program": "dft", "known_error": "In our tests of r²SCAN on three crystals like wurtzite, d₃₃ was 2 to 20% from the measured one, and a soft crystal's coefficients, or those whose electrons' and atoms' parts largely cancel, can be much further off."}, "notes": ["The coefficients are the independent ones of one domain, in Voigt's notation, with x along a and y in the plane of a and b. e is for a held strain, and d for a free crystal.", "The remaining notes are on the crystal's structure and ground state.", "The gap in r²SCAN is typically 20 to 30% too narrow, by our tests."], "caution": "Some of these results are doubtful; see the notes after them.", "values": {"largest_longitudinal_e_C_per_m2": 0.15, "largest_longitudinal_d_pC_per_N": 1.3, "largest_shear_d_pC_per_N": 2.1, "size_of_hydrostatic_d_pC_per_N": 0.8, "largest_longitudinal_g_mV_m_per_N": 12.8, "largest_thickness_coupling_k2_percent": 0.2, "largest_shear_thickness_coupling_k2_percent": 0.2, "largest_clamped_film_e31f_C_per_m2": 0.12, "largest_harvesting_figure_GPa": 0.1, "e_C_per_m2": {"e15": -0.07, "e22": -0.09, "e31": -0.11, "e33": 0.03}, "d_pC_per_N": {"d15": -1.4, "d22": -0.8, "d31": -0.7, "d33": 0.6}, "elastic_constants_GPa": {"C11": 140, "C12": 45.4, "C13": 36.6, "C33": 149, "C44": 35.8, "C14": -12.8}}, "structure": {"cell": {"a": 3.922, "c": 19.163}, "sites": [["Zn", "3a", 0, 0, 0], ["Ga", "3a", 0, 0, 0.4974], ["As", "3a", 0, 0, 0.8732], ["S", "3a", 0, 0, 0.3748]], "relaxed_in": "r²SCAN", "starting_structure": "a calculated one, made by putting other elements into a structure from the Materials Project or the Crystallography Open Database and relaxing it with the learned potential PET-OMat"}, "ground_state": {"method": "r²SCAN", "program": "dft", "energy_above_hull_meV_per_atom": 40, "magnetic_order": "none"}, "notes_on_the_results": {"notes": ["The longitudinal e is largest in size along (x, y, z) = (0.00, 0.91, 0.41), at −0.15 C/m². Of that, −0.83 comes from the electrons with the atoms held, and +0.68 from the atoms' shifts, to which the vibration at 282 cm⁻¹ (51% Ga and 49% As, by kinetic energy) gives +0.38.", "A plate's most nearly longitudinal thickness vibration has a coupling k² of up to 0.2%, with the plate's normal along (x, y, z) = (0.00, 0.90, 0.44). Along it, the static permittivity with the cell held is 11.0, and the stiffness against stretching is 146 GPa. A shear thickness vibration's k² is up to 0.2%, with the normal along a. Its motion is along (x, y, z) = (0.00, 0.84, −0.55), with an e of 0.11 C/m² in size and a stiffness at zero field of 55.4 GPa. The static permittivity along that normal is 11.1.", "In a film that its substrate holds in the plane, the transverse coefficient e₃₁,f, which is the charge on its faces for a stretch in the plane, is up to 0.12 C/m² in size, with the film's normal along (x, y, z) = (0.00, −0.78, 0.63). With that normal, e₃₁,f is −0.12 C/m² for a stretch along (x, y, z) = (1.00, 0.00, 0.00), against +0.09 for one across that. Of the −0.12, −0.74 comes from the electrons with the atoms held, and +0.62 from the atoms' shifts. The harvesting figure e₃₁,f²/ε is up to 0.1 GPa, with the normal along (x, y, z) = (0.00, −0.77, 0.64), where the film's relative permittivity is 10.9.", "In size, the largest longitudinal d is 1.3 pC/N, along (x, y, z) = (0.00, 0.92, 0.39). The largest voltage coefficient g of a plate with electrodes on its faces, which is d over the free crystal's permittivity, both along its normal, is 12.8 mV m/N, along (x, y, z) = (0.00, 0.92, 0.40). The largest shear coefficient of any cut is 2.1 pC/N in size, with the field along a, and the shear in a plane that contains the field. The hydrostatic coefficient, which is the polarisation that an equal pressure on all sides gives, is 0.8 pC/N in size. For a field along the polar axis, in whichever sense gives the larger result, the least of the three principal strain coefficients is −0.6 pC/N. That is no further from zero than its error of 0.8 pC/N, so its sign isn't settled.", "The electrons' and the atoms' parts largely cancel, so e and the figures that follow from it are rough."]}, "run_times": {"this_property": ["r²SCAN DFPT Γ-point phonons, permittivity and Born charges with their ground state (4 atoms, 256 k-points, 864-point k-mesh for the density and further k-points of its own for the field's response): 91 s on 4 vCPUs (AMD EPYC).", "r²SCAN single point with Berry-phase polarisation, 5 runs (4 atoms, 9×9×9 k-mesh): 22 to 41 s each on 4 vCPUs (AMD EPYC), summing to 2.9 min.", "Together these used 18 vCPU-minutes."]}}